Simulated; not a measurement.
{"material": "amorphous AlN on monolayer MoS₂", "family": "amorphous insulators on monolayer channels", "design": {"channel": "MoS2", "host": "Al", "guest": null, "share": 0.3, "nitrogen": 1}, "what": "one periodic stack of amorphous AlN and monolayer MoS₂, with two interfaces", "formula": "Al79Mo12H8N81OS24", "method": "A stack is periodic, with one perfect trigonal prismatic sheet of 12 formula units between the two faces of a film of the insulator. The film was melted and quenched alone by the learned potential PET-MAD, with every mass set to 25 u, and four hydrogens on each face, which extra anions balance (two H₂O in an oxide). Restraints kept it within 21 Å, the anions apart, and each hydrogen on an anion near its face. That potential, with D3's dispersion, laid the sheet on the film and set the stack's height. Then r²SCAN+rVV10 relaxed its atoms for up to about eight steps at Γ, and r²SCAN at one other k-point lined up the sheet and the film's middle by the potentials at their atoms. The insulator's edges are medians over 6 cells of the glass alone, which PET-MAD quenched and r²SCAN relaxed. They are from PBE0 with 1/ε∞ of exact exchange, in one snapshot of PET-MAD's zero-point and 300 K vibrations. The sheet is cut from the 2H crystal, as r²SCAN+rVV10 relaxes that. Its edges are the free sheet's in HSE06, each moved as spin–orbit coupling moves r²SCAN's. The code is our DFT code, but for the crystal, the spin–orbit shifts and the glass's ε∞, which are VASP's.", "check_against_measurements": {"summary": "This method failed its check, against 20 barriers for holes by photoemission on MoS₂ and WS₂ of one or more layers. A change of insulator was 1.31 eV off (root mean square), where 0.5 was allowed and predicting no change gives 1.28. The values were 1.0 eV off, and the worst, one each of TiO₂ and ZnO, 2.5 eV. Three changes of channel on silica were 0.95 eV off, against 0.57. Six conduction edges by internal photoemission were from 0.4 eV too low to 1.4 eV too high. These figures are from before hydrogen was tethered to the anions in the melt. The channel's gap, which the barrier for electrons subtracts, is unchecked, as are the density, the permittivity and the bonds.", "properties": {}}, "caveats": ["The barriers rest on the dipoles of the film's faces, which the potential and the assumed amount of hydrogen set, and the standard errors leave that out. The potential feels no long-range field, and nothing keeps a film unpolarised. So a stack's barriers are for the film's middle, between faces whose own can differ by 2 eV. An insulator that is grown on a sheet may meet it quite differently, and its screening of the sheet's gap isn't included.", "A stack has a gap if r²SCAN gives it over 0.3 eV at its one k-point. The others are averaged in, and the mean is unsound if they are the majority.", "By our own rule, a cell is partly crystallised if its cations' strongest Bragg peak is over half a perfect crystal's. Glassy ones have 0.15 to 0.4 of it, and some lie between.", "The hybrid's gaps of these glasses can miss those of real films by about 2 eV either way. Silica's is 9.9 eV against a measured 8.9 (Afanas'ev and Stesmans, 2000).", "The quick quench leaves defects in some films, such as molecules of water, or silicon with under four anions."], "this_stack": {"electron_barrier_ev": -0.561, "hole_barrier_ev": 2.112, "r2scan_gap_at_one_k_point_ev": 0.046}, "mean_of_all_stacks": {"electron_barrier_ev": 1.31, "hole_barrier_ev": 0.24, "percent_with_a_gap": 68.75}, "partly_crystallised": false, "strongest_bragg_peak_of_the_cations": 0.28, "closest_pair_across_without_hydrogen": {"atoms": "S–Al", "angstrom": 2.6}, "hydrogens_on_no_anion": 0, "quench_ps": 13.8, "structure_from_learned_potential": {"lattice_angstrom": [[11.0, 0.0, 0.0], [-5.5, 9.526, 0.0], [0.0, 0.0, 26.266]], "sites_fractional": [["Mo", 0.1731, 0.7027, 0.0546], ["S", 0.8401, 0.3711, 0.9953], ["S", 0.8402, 0.3685, 0.1139], ["Mo", 0.3401, 0.0368, 0.0552], ["S", 0.0065, 0.7057, 0.9969], ["S", 0.008, 0.7013, 0.1154], ["Mo", 0.1735, 0.2033, 0.0549], ["S", 0.8397, 0.8678, 0.0003], ["S", 0.8396, 0.87, 0.1167], ["Mo", 0.3397, 0.5377, 0.0531], ["S", 0.0052, 0.2005, 0.9959], ["S", 0.0085, 0.206, 0.1145], ["Mo", 0.5071, 0.8696, 0.055], ["S", 0.1718, 0.5368, 0.9946], ["S", 0.1733, 0.5358, 0.1131], ["Mo", 0.5075, 0.3715, 0.0539], ["S", 0.1712, 0.0343, 0.9969], ["S", 0.1782, 0.0417, 0.1164], ["Mo", 0.6723, 0.7026, 0.0574], ["S", 0.3395, 0.369, 0.9942], ["S", 0.341, 0.3742, 0.111], ["Mo", 0.8399, 0.0366, 0.0566], ["S", 0.5104, 0.7051, 0.9957], ["S", 0.5029, 0.7014, 0.1145], ["Mo", 0.6744, 0.2029, 0.0541], ["S", 0.3406, 0.8702, 0.9956], ["S", 0.3399, 0.8686, 0.1137], ["Mo", 0.8407, 0.5366, 0.0558], ["S", 0.5063, 0.2021, 0.9951], ["S", 0.5101, 0.2069, 0.112], ["Mo", 0.0084, 0.8704, 0.0579], ["S", 0.6768, 0.5422, 0.9978], ["S", 0.6723, 0.5342, 0.1152], ["Mo", 0.0062, 0.3694, 0.0543], ["S", 0.675, 0.0351, 0.9959], ["S", 0.6717, 0.037, 0.1145], ["N", 0.1491, 0.925, 0.3886], ["N", 0.6037, 0.4947, 0.4942], ["Al", 0.2144, 0.4166, 0.815], ["Al", 0.3323, 0.7865, 0.4664], ["N", 0.294, 0.4151, 0.52], ["N", 0.5189, 0.5026, 0.7151], ["N", 0.915, 0.9381, 0.8857], ["Al", 0.6716, 0.0333, 0.8098], ["Al", 0.981, 0.064, 0.2914], ["N", 0.3262, 0.7588, 0.3927], ["N", 0.8134, 0.2391, 0.3992], ["N", 0.1925, 0.5999, 0.4808], ["Al", 0.7465, 0.804, 0.6378], ["N", 0.6262, 0.199, 0.4967], ["Al", 0.5411, 0.0995, 0.7367], ["N", 0.4954, 0.2544, 0.31], ["Al", 0.44, 0.369, 0.2758], ["N", 0.472, 0.369, 0.6151], ["Al", 0.8126, 0.8923, 0.4109], ["N", 0.3659, 0.9547, 0.7098], ["Al", 0.9469, 0.8653, 0.5301], ["N", 0.9851, 0.23, 0.3122], ["Al", 0.899, 0.3325, 0.8117], ["Al", 0.5408, 0.0323, 0.5362], ["Al", 0.8942, 0.3722, 0.6062], ["N", 0.5884, 0.2763, 0.7146], ["N", 0.5338, 0.0903, 0.6049], ["Al", 0.2212, 0.1264, 0.5515], ["N", 0.3022, 0.7826, 0.6027], ["N", 0.7735, 0.3957, 0.8126], ["Al", 0.3766, 0.5479, 0.706], ["Al", 0.6634, 0.9181, 0.3148], ["N", 0.6439, 0.0806, 0.3096], ["N", 0.473, 0.0835, 0.4042], ["Al", 0.5278, 0.4894, 0.8444], ["Al", 0.4837, 0.2517, 0.3815], ["N", 0.9017, 0.3374, 0.7371], ["N", 0.4021, 0.211, 0.5264], ["N", 0.2807, 0.1833, 0.7129], ["Al", 0.1634, 0.5926, 0.6169], ["N", 0.8144, 0.9031, 0.2969], ["N", 0.6762, 0.9933, 0.545], ["Al", 0.4077, 0.3516, 0.4872], ["Al", 0.6821, 0.042, 0.6108], ["N", 0.7958, 0.5619, 0.7143], ["Al", 0.4518, 0.7275, 0.814], ["Al", 0.6298, 0.4803, 0.6645], ["Al", 0.3074, 0.206, 0.6439], ["N", 0.6314, 0.5567, 0.2947], ["N", 0.0043, 0.5906, 0.3881], ["N", 0.9924, 0.6944, 0.8551], ["Al", 0.9521, 0.0693, 0.4826], ["Al", 0.7965, 0.5527, 0.8468], ["N", 0.3355, 0.2568, 0.4215], ["Al", 0.315, 0.742, 0.3136], ["Al", 0.0231, 0.5716, 0.5125], ["N", 0.1302, 0.0472, 0.2703], ["N", 0.9773, 0.7372, 0.3076], ["Al", 0.2231, 0.9928, 0.7294], ["N", 0.0982, 0.0318, 0.5006], ["N", 0.9913, 0.5678, 0.6429], ["Al", 0.1462, 0.2295, 0.7377], ["N", 0.4899, 0.7506, 0.2989], ["N", 0.6308, 0.4296, 0.8867], ["Al", 0.836, 0.4291, 0.4032], ["Al", 0.3837, 0.6052, 0.5076], ["Al", 0.8736, 0.5965, 0.5979], ["Al", 0.1559, 0.4105, 0.3149], ["Al", 0.9854, 0.2325, 0.3912], ["N", 0.4383, 0.721, 0.7394], ["N", 0.6595, 0.9159, 0.388], ["N", 0.314, 0.782, 0.8206], ["N", 0.2264, 0.0052, 0.861], ["N", 0.3317, 0.4202, 0.3148], ["Al", 0.1136, 0.3935, 0.5119], ["Al", 0.4983, 0.5915, 0.3234], ["Al", 0.6134, 0.8596, 0.7139], ["Al", 0.6938, 0.636, 0.7449], ["N", 0.2382, 0.0068, 0.6067], ["Al", 0.3744, 0.957, 0.6379], ["Al", 0.988, 0.1286, 0.6287], ["N", 0.8126, 0.8722, 0.4874], ["N", 0.4057, 0.0681, 0.2201], ["N", 0.6261, 0.8613, 0.8311], ["Al", 0.8115, 0.2487, 0.4748], ["N", 0.0134, 0.7328, 0.547], ["Al", 0.9972, 0.5768, 0.3128], ["N", 0.6975, 0.634, 0.8169], ["Al", 0.5985, 0.5552, 0.5626], ["Al", 0.1492, 0.0681, 0.4263], ["N", 0.0558, 0.466, 0.5649], ["N", 0.6761, 0.0434, 0.7361], ["Al", 0.3627, 0.9614, 0.8347], ["Al", 0.4586, 0.321, 0.7398], ["Al", 0.3205, 0.4046, 0.3871], ["Al", 0.848, 0.1713, 0.7053], ["N", 0.8065, 0.7283, 0.3904], ["N", 0.2174, 0.4212, 0.7409], ["Al", 0.8216, 0.2453, 0.3126], ["Al", 0.5001, 0.7538, 0.4069], ["N", 0.161, 0.5757, 0.2998], ["Al", 0.2189, 0.8555, 0.5571], ["N", 0.5204, 0.6681, 0.5591], ["N", 0.0805, 0.4683, 0.8231], ["N", 0.389, 0.5444, 0.8454], ["N", 0.1422, 0.2217, 0.8148], ["N", 0.4923, 0.5813, 0.3963], ["N", 0.9826, 0.0686, 0.4104], ["Al", 0.766, 0.3945, 0.7402], ["N", 0.983, 0.1104, 0.7027], ["N", 0.9349, 0.9264, 0.7965], ["Al", 0.6752, 0.4223, 0.3188], ["Al", 0.4477, 0.7306, 0.6107], ["Al", 0.4788, 0.0831, 0.288], ["N", 0.5421, 0.098, 0.8179], ["Al", 0.7045, 0.3968, 0.506], ["Al", 0.0591, 0.9151, 0.6335], ["Al", 0.9868, 0.6654, 0.7015], ["Al", 0.8035, 0.7321, 0.3097], ["N", 0.7461, 0.4035, 0.5789], ["N", 0.8312, 0.412, 0.3061], ["Al", 0.9654, 0.0838, 0.836], ["N", 0.7476, 0.8024, 0.7102], ["Al", 0.2751, 0.1721, 0.8256], ["N", 0.0494, 0.8658, 0.6992], ["Al", 0.4399, 0.1156, 0.4732], ["N", 0.1176, 0.6576, 0.7443], ["Al", 0.5927, 0.2824, 0.8367], ["N", 0.153, 0.4062, 0.3925], ["Al", 0.1397, 0.9103, 0.306], ["N", 0.3514, 0.9349, 0.5043], ["N", 0.8549, 0.1943, 0.6323], ["Al", 0.2634, 0.1222, 0.2227], ["Al", 0.1569, 0.5745, 0.406], ["N", 0.3694, 0.3065, 0.2135], ["N", 0.4495, 0.3149, 0.8108], ["Al", 0.546, 0.2582, 0.5822], ["O", 0.8503, 0.1572, 0.8302], ["Al", 0.3107, 0.4128, 0.5944], ["Al", 0.643, 0.8351, 0.5161], ["N", 0.9632, 0.2345, 0.4916], ["Al", 0.9842, 0.747, 0.3825], ["Al", 0.927, 0.9276, 0.7284], ["Al", 0.6392, 0.078, 0.3849], ["N", 0.9211, 0.9344, 0.6027], ["N", 0.4873, 0.7696, 0.4744], ["Al", 0.6524, 0.5691, 0.4204], ["N", 0.2353, 0.9957, 0.7983], ["Al", 0.1206, 0.6527, 0.8189], ["N", 0.8695, 0.4459, 0.4754], ["N", 0.3156, 0.9132, 0.3079], ["N", 0.6089, 0.8649, 0.6427], ["N", 0.1752, 0.223, 0.6046], ["Al", 0.0835, 0.475, 0.7438], ["Al", 0.3154, 0.9258, 0.3788], ["N", 0.7304, 0.6345, 0.6141], ["Al", 0.0329, 0.886, 0.8479], ["Al", 0.31, 0.7834, 0.7446], ["N", 0.6585, 0.415, 0.3928], ["N", 0.3111, 0.5505, 0.6378], ["Al", 0.7654, 0.8219, 0.8361], ["H", 0.3228, 0.36, 0.2006], ["H", 0.489, 0.7355, 0.2602], ["H", 0.4742, 0.1362, 0.1939], ["H", 0.3741, 0.9705, 0.2059], ["H", 0.9064, 0.945, 0.9239], ["H", 0.3681, 0.5605, 0.882], ["H", 0.624, 0.4181, 0.9249], ["H", 0.0177, 0.6908, 0.8927]]}, "structure_after_r2scan": {"lattice_angstrom": [[11.0, 0.0, 0.0], [-5.5, 9.526, 0.0], [0.0, 0.0, 26.266]], "sites_fractional": [["Mo", 0.1811, 0.7339, 0.0553], ["S", 0.8521, 0.4047, 0.9965], ["S", 0.8526, 0.4022, 0.1148], ["Mo", 0.3528, 0.0697, 0.0572], ["S", 0.0177, 0.7393, 0.9971], ["S", 0.0199, 0.7326, 0.1175], ["Mo", 0.1892, 0.2415, 0.0568], ["S", 0.8535, 0.904, 0.0027], ["S", 0.851, 0.9039, 0.118], ["Mo", 0.3506, 0.5693, 0.0536], ["S", 0.0183, 0.234, 0.9974], ["S", 0.0209, 0.24, 0.1161], ["Mo", 0.5226, 0.9072, 0.0556], ["S", 0.1833, 0.5699, 0.9948], ["S", 0.1862, 0.5695, 0.114], ["Mo", 0.5157, 0.4039, 0.0549], ["S", 0.183, 0.0677, 0.9996], ["S", 0.1889, 0.0728, 0.119], ["Mo", 0.6844, 0.7361, 0.0585], ["S", 0.3506, 0.4021, 0.9946], ["S", 0.3546, 0.4109, 0.1127], ["Mo", 0.85, 0.0723, 0.0583], ["S", 0.5226, 0.7391, 0.9966], ["S", 0.5141, 0.7356, 0.115], ["Mo", 0.6868, 0.234, 0.0554], ["S", 0.3519, 0.9038, 0.9967], ["S", 0.3507, 0.8985, 0.1139], ["Mo", 0.8561, 0.5731, 0.0567], ["S", 0.5174, 0.2337, 0.9969], ["S", 0.5231, 0.2412, 0.1136], ["Mo", 0.0197, 0.8991, 0.0598], ["S", 0.6881, 0.5747, 0.9983], ["S", 0.6838, 0.5665, 0.1159], ["Mo", 0.0194, 0.4036, 0.0553], ["S", 0.6884, 0.0701, 0.9963], ["S", 0.6833, 0.0706, 0.1166], ["N", 0.1467, 0.9206, 0.3875], ["N", 0.6025, 0.4879, 0.4938], ["Al", 0.2115, 0.4074, 0.8162], ["Al", 0.3307, 0.7805, 0.4651], ["N", 0.2923, 0.4088, 0.5199], ["N", 0.5153, 0.4939, 0.7154], ["N", 0.9074, 0.9262, 0.8861], ["Al", 0.6699, 0.0257, 0.811], ["Al", 0.9781, 0.0571, 0.2865], ["N", 0.3243, 0.7531, 0.3915], ["N", 0.8126, 0.2329, 0.3992], ["N", 0.1912, 0.593, 0.48], ["Al", 0.7452, 0.7973, 0.6383], ["N", 0.6259, 0.1912, 0.496], ["Al", 0.5368, 0.0901, 0.7385], ["N", 0.4927, 0.2484, 0.3098], ["Al", 0.4332, 0.3582, 0.275], ["N", 0.4696, 0.36, 0.6158], ["Al", 0.811, 0.8868, 0.41], ["N", 0.3628, 0.9456, 0.7098], ["Al", 0.9446, 0.86, 0.5298], ["N", 0.982, 0.2232, 0.31], ["Al", 0.8958, 0.324, 0.8128], ["Al", 0.5398, 0.0255, 0.5363], ["Al", 0.892, 0.3641, 0.6058], ["N", 0.5842, 0.2661, 0.7165], ["N", 0.5315, 0.084, 0.6049], ["Al", 0.2199, 0.1199, 0.5511], ["N", 0.3002, 0.7754, 0.6025], ["N", 0.7704, 0.3874, 0.8136], ["Al", 0.3731, 0.5399, 0.7067], ["Al", 0.6612, 0.9124, 0.3133], ["N", 0.641, 0.0752, 0.3086], ["N", 0.4703, 0.0772, 0.4038], ["Al", 0.5253, 0.4819, 0.8462], ["Al", 0.4809, 0.2454, 0.3809], ["N", 0.8987, 0.3293, 0.7382], ["N", 0.4012, 0.2042, 0.5259], ["N", 0.2772, 0.1749, 0.713], ["Al", 0.1612, 0.5862, 0.6172], ["N", 0.8123, 0.8975, 0.2951], ["N", 0.6707, 0.9819, 0.5463], ["Al", 0.4058, 0.3448, 0.4867], ["Al", 0.6787, 0.0345, 0.6115], ["N", 0.7912, 0.5519, 0.7143], ["Al", 0.4484, 0.719, 0.8148], ["Al", 0.6266, 0.4733, 0.6643], ["Al", 0.304, 0.1971, 0.644], ["N", 0.6298, 0.5513, 0.2944], ["N", 0.0019, 0.5853, 0.3871], ["N", 0.9889, 0.6845, 0.8567], ["Al", 0.9494, 0.0635, 0.4824], ["Al", 0.7934, 0.544, 0.8485], ["N", 0.3328, 0.2519, 0.421], ["Al", 0.3129, 0.7368, 0.3121], ["Al", 0.0219, 0.5651, 0.5119], ["N", 0.1275, 0.0403, 0.266], ["N", 0.9754, 0.732, 0.3067], ["Al", 0.2194, 0.9835, 0.7294], ["N", 0.0961, 0.026, 0.5003], ["N", 0.9888, 0.5611, 0.6429], ["Al", 0.1426, 0.2207, 0.7383], ["N", 0.4874, 0.7444, 0.2978], ["N", 0.6288, 0.4229, 0.8881], ["Al", 0.8342, 0.4226, 0.4021], ["Al", 0.3787, 0.5985, 0.5069], ["Al", 0.8709, 0.5891, 0.5975], ["Al", 0.1539, 0.4051, 0.3132], ["Al", 0.9815, 0.2242, 0.387], ["N", 0.4343, 0.7125, 0.7401], ["N", 0.6579, 0.9106, 0.3868], ["N", 0.3113, 0.7743, 0.821], ["N", 0.2202, 0.9942, 0.86], ["N", 0.3287, 0.4136, 0.3143], ["Al", 0.1102, 0.3843, 0.5127], ["Al", 0.4958, 0.5846, 0.3222], ["Al", 0.6103, 0.8511, 0.7151], ["Al", 0.6903, 0.6266, 0.7455], ["N", 0.2355, 0.9993, 0.6065], ["Al", 0.3725, 0.9501, 0.6379], ["Al", 0.9858, 0.1206, 0.6284], ["N", 0.81, 0.8655, 0.4868], ["N", 0.4053, 0.0664, 0.2181], ["N", 0.6236, 0.8524, 0.8302], ["Al", 0.8112, 0.2432, 0.4738], ["N", 0.0117, 0.727, 0.547], ["Al", 0.9948, 0.5712, 0.3116], ["N", 0.6947, 0.6247, 0.8172], ["Al", 0.5975, 0.551, 0.5614], ["Al", 0.147, 0.0631, 0.4257], ["N", 0.0546, 0.461, 0.5648], ["N", 0.6732, 0.0355, 0.7371], ["Al", 0.3605, 0.9539, 0.8361], ["Al", 0.4551, 0.3124, 0.7406], ["Al", 0.3169, 0.3984, 0.3862], ["Al", 0.8452, 0.1636, 0.7058], ["N", 0.8043, 0.7232, 0.3889], ["N", 0.2142, 0.4127, 0.7419], ["Al", 0.8183, 0.2388, 0.3088], ["Al", 0.4983, 0.7481, 0.4059], ["N", 0.1587, 0.5703, 0.2993], ["Al", 0.2182, 0.8487, 0.5568], ["N", 0.5158, 0.6603, 0.5587], ["N", 0.078, 0.4601, 0.823], ["N", 0.3861, 0.5367, 0.8465], ["N", 0.1392, 0.213, 0.8152], ["N", 0.4892, 0.575, 0.3953], ["N", 0.98, 0.0644, 0.4106], ["Al", 0.762, 0.3852, 0.7413], ["N", 0.9797, 0.1018, 0.7029], ["N", 0.9357, 0.9183, 0.7971], ["Al", 0.672, 0.4163, 0.318], ["Al", 0.4461, 0.7242, 0.6107], ["Al", 0.4751, 0.0783, 0.2858], ["N", 0.5405, 0.09, 0.819], ["Al", 0.7031, 0.3894, 0.5056], ["Al", 0.0551, 0.9011, 0.6325], ["Al", 0.983, 0.6556, 0.702], ["Al", 0.8009, 0.7262, 0.3078], ["N", 0.744, 0.3957, 0.5786], ["N", 0.8285, 0.4058, 0.3059], ["Al", 0.9632, 0.0746, 0.8372], ["N", 0.7447, 0.7936, 0.7109], ["Al", 0.273, 0.1642, 0.8264], ["N", 0.0458, 0.8564, 0.6988], ["Al", 0.4398, 0.108, 0.4728], ["N", 0.1134, 0.6491, 0.7456], ["Al", 0.5901, 0.2739, 0.8387], ["N", 0.1482, 0.3989, 0.3906], ["Al", 0.1376, 0.905, 0.3024], ["N", 0.3507, 0.9279, 0.5042], ["N", 0.8528, 0.1871, 0.6326], ["Al", 0.2564, 0.1155, 0.215], ["Al", 0.1544, 0.5686, 0.4046], ["N", 0.3666, 0.3014, 0.2126], ["N", 0.4478, 0.3081, 0.8119], ["Al", 0.5429, 0.2513, 0.5824], ["O", 0.8485, 0.1489, 0.8312], ["Al", 0.3099, 0.4066, 0.5947], ["Al", 0.6399, 0.8276, 0.5155], ["N", 0.9564, 0.2245, 0.4958], ["Al", 0.9823, 0.7426, 0.3806], ["Al", 0.9246, 0.9188, 0.7288], ["Al", 0.6378, 0.0732, 0.3836], ["N", 0.9198, 0.9277, 0.6028], ["N", 0.4846, 0.7616, 0.4735], ["Al", 0.6504, 0.5633, 0.4188], ["N", 0.2416, 0.9942, 0.7979], ["Al", 0.1181, 0.6444, 0.8204], ["N", 0.8682, 0.4398, 0.4748], ["N", 0.3131, 0.9076, 0.3066], ["N", 0.6066, 0.8574, 0.6437], ["N", 0.1738, 0.2167, 0.6043], ["Al", 0.0805, 0.4667, 0.7457], ["Al", 0.3123, 0.9207, 0.3773], ["N", 0.7273, 0.6271, 0.614], ["Al", 0.0257, 0.8746, 0.8508], ["Al", 0.3061, 0.7752, 0.7455], ["N", 0.6565, 0.4084, 0.392], ["N", 0.3092, 0.5435, 0.6382], ["Al", 0.7622, 0.8128, 0.8358], ["H", 0.3308, 0.3612, 0.1966], ["H", 0.4872, 0.7295, 0.2591], ["H", 0.4752, 0.1373, 0.1925], ["H", 0.3768, 0.9708, 0.2027], ["H", 0.8928, 0.9291, 0.9242], ["H", 0.365, 0.5526, 0.8833], ["H", 0.6218, 0.4128, 0.9264], ["H", 0.0137, 0.6812, 0.8944]]}, "definitions": "The barrier for holes is the channel's valence edge less the insulator's, and that for electrons is the insulator's conduction edge less the channel's. By our own rule, the glass's valence edge passes over one filled level for every 20 anions, which in oxides usually puts it 0.2 to 0.7 eV under the highest, and with nitrogen can put it further. Its conduction edge passes over up to as many empty levels that are spread over fewer than ten atoms.", "run_times": ["r²SCAN and HSE06 on the channel in our DFT code, 2 runs (3 to 12 atoms): 8 to 30 s each on 16 vCPUs (AMD EPYC, Intel Xeon).", "melt, quench and vibrations of the glass with PET-MAD, 6 runs (142 atoms): 3,089 to 3,964 s each on 4 vCPUs (AMD EPYC).", "r²SCAN relaxation of the glass in our DFT code, 6 runs (142 atoms): 77 to 174 s each on 16 vCPUs (AMD EPYC, Intel Xeon).", "levels of the glass in our DFT code, once with HSE06 and twice with dielectric-dependent PBE0, 6 runs (142 atoms): 147 to 551 s each on 16 vCPUs (AMD EPYC, Intel Xeon).", "melt and quench of the film with PET-MAD, 16 runs (169 atoms): 2,270 to 3,282 s each on 4 vCPUs (AMD EPYC).", "relaxation of the sheet on the film with PET-MAD and D3, 16 runs (205 atoms): 475 to 1,348 s each on 4 vCPUs (AMD EPYC).", "r²SCAN+rVV10 relaxation of the stack in our DFT code, 16 runs (205 atoms): 54 to 188 s each on 16 vCPUs (AMD EPYC, Intel Xeon)."]}